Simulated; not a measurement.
{"formula": "PbCdMn2F8", "space_group": "Cmmm", "property": "altermagnetism and spin splitting", "method": {"name": "r²SCAN+U (U = 1.7 eV on Mn)", "program": "dft", "known_error": "Its classing of a given order agreed with a second analysis for all 137 antiferromagnets in our tests, so it is as sure as the calculated order and structure."}, "notes": ["These values belong to the calculated collinear order, which may well not be the real one, and another order would have others.", "The values leave out spin–orbit coupling.", "The remaining notes are on the crystal's structure and ground state.", "In our tests on five chlorides and bromides, the gap in r²SCAN with a U was up to 1.5 eV too narrow. We have tested no fluoride, whose gap may be several eV too narrow.", "r²SCAN+U can choose the wrong magnetic order, or give one to a crystal that really has none."], "structure": {"cell": {"a": 7.25, "b": 7.309, "c": 6.952}, "sites": [["Pb", "2a", 0, 0, 0], ["Cd", "2d", 0, 0, 0.5], ["Mn", "4l", 0, 0.5, 0.2583], ["F", "4i", 0, 0.3287, 0], ["F", "4j", 0, 0.3111, 0.5], ["F", "8o", 0.2131, 0, 0.2697]], "relaxed_in": "r²SCAN+U (U = 1.7 eV on Mn)", "starting_structure": "a calculated one from the Alexandria database"}, "values": {"is_altermagnet": false, "largest_spin_moment_within_a_sphere_μB": 4.24}, "ground_state": {"method": "r²SCAN+U", "program": "dft", "energy_above_hull_meV_per_atom": 56, "magnetic_order": "antiferromagnetic"}, "notes_on_the_results": {"notes": ["In the calculated order, spins are parallel out to 3.36 Å, and opposed in all of the Mn–Mn pairs at 3.59 Å and in all at 5.15 Å. The real crystal's pattern can be another.", "It isn't an altermagnet, since a translation takes one spin's atoms to the other's, which makes the two spins' bands the same at every k-point. None of the orders that were searched is one."]}}